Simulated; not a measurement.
{"material": "amorphous SiO₂/largely crystalline HfO₂ with an oxide layer of 75% Ba and 25% Eu", "family": "dipole layers between amorphous silica and largely crystalline hafnia", "design": {"dopant": "Eu", "codopant": "Ba", "share": 75}, "added_cations_1e14_per_cm2": {"Ba": 5.44, "Eu": 1.81}, "method": "Learned potentials made this structure. NEP89 quenched the two films, and PET-MAD relaxed them, and then, with every mass set to 25 u, melted the middle of the stack at 5000 K, held it at 3200 K for 4.5 ps, cooled it to 1400 K in 9 ps and then to 100 K, and relaxed it. r²SCAN in VASP at 420 eV (PAW, Γ point, dipole correction) then relaxed it for up to 12 steps, towards 0.12 eV/Å. Atoms tagged 0 stayed where the potentials put them, and those tagged 2 moved as one body. A threshold shift is the vacuum step of a blank, which is the same stack with a layer of HfO₂, less this stack's. The learned potential is poor for open 4f shells, so it melted Y in place of Eu, and only the DFT relaxation tells the two apart. There Eu is trivalent, with its 4f electrons held in the core, so their levels are left out of the gap. Our DFT code has no PAW file of Eu, Gd or Yb with 4f in the core, so VASP calculated these cells. The undoped ones are our DFT code's.", "check_against_measurements": "This method missed its check: for six elements, differences between mean shifts were 0.32 V off, where 0.25 was allowed and predicting no change gives 0.44. That supports a large change's direction, and not its size. The other quantities are unchecked. No measured shift was compared for Ba. No measured shift was compared for Eu.", "limits": "There is no silicon channel, gate metal or fixed charge, and the layer was put at the interface by hand. The potentials have no explicit long-range electrostatics. PET-MAD's energies favour large dipoles more than r²SCAN's do, so it probably exaggerates differences between layers. The slab's free faces can set its gap. The melt's height is fixed by an assumed volume for each oxide, which the added thickness mostly repeats.", "note": "This is one small glass. Its step scatters from glass to glass by 0.6 to 1.2 V, depending on the layer, so only the mean of many is a prediction. A state's shares are of its weight inside VASP's PAW spheres, and another division would give other shares.", "zero_of_the_shifts": "The blank only adds HfO₂ to HfO₂, which should shift nothing, yet its vacuum step lies 0.26 ± 0.05 V from that of the stack with no layer, for an unknown cause. So the zero of these shifts is unsure by about that much, and those from the blank were mostly more negative than the measured ones.", "threshold_shift_of_all_cells_V": {"mean": -1.198, "standard_error": 0.086, "cells": 127, "mean_from_the_stack_with_no_layer": -0.934}, "r2SCAN": {"vacuum_step_hafnia_less_silica_eV": -1.714, "slab_gap_eV": 4.103, "highest_filled_state_shares": {"O": 0.94, "Si": 0.0, "Hf": 0.02, "Ba": 0.03, "Eu": 0.0}, "lowest_empty_state_shares": {"O": 0.14, "Si": 0.0, "Hf": 0.86, "Ba": 0.0, "Eu": 0.0}, "threshold_shift_V": -0.231, "largest_force_left_eV_per_angstrom": 0.157, "dopants": {"Ba": {"effective_coordination_number": 5.59, "oxygen_bond_angstrom": 2.676, "share_of_its_oxygens_on_Si": 0.64, "share_of_its_oxygens_on_Hf": 0.41}, "Eu": {"effective_coordination_number": 4.83, "oxygen_bond_angstrom": 2.274, "share_of_its_oxygens_on_Si": 0.44, "share_of_its_oxygens_on_Hf": 0.56}}, "Si_O_Si_bridges": 42, "oxygens_on_one_Si": 12, "O_O_bonds": 0}, "structure_from_the_learned_potentials": {"cell_angstrom": [10.5, 10.5, 30.0], "elements": "O O O O O Si Si O Si Si Si Si O O O O O O Si O O O Si O Si Si O Si Si O O O O O O Si O O O O Si O O O O Si Si Si O O O Si Si Si O O O O O O O Si O O O Si O O Si Si O O Hf Hf O Hf Hf O Hf O O O O O Hf O O O O Hf O O Hf Hf Hf Hf Hf O Hf O O Hf Hf O O O O O O O O Hf O O Hf O Hf O O O O O Hf O O Hf O O O O O Hf O O O O Hf O Hf O O O Hf O O Ba Ba Eu Ba Ba O O Eu O O Ba O O O Ba O", "tags": "11100010101011010011110001001100010111001110101101010011110111000111000021212112221112111112212111112221211122222222222121111112212221112112122211111111111111111", "positions_angstrom": [[7.544, 0.984, 9.866], [1.151, 7.674, 10.025], [9.212, 8.044, 14.735], [3.056, 2.138, 5.5], [9.836, 2.84, 7.792], [6.588, 8.017, 8.749], [7.873, 8.715, 14.055], [6.633, 6.939, 7.545], [2.637, 8.214, 9.527], [5.746, 5.693, 7.057], [8.937, 4.619, 11.804], [9.728, 3.36, 6.238], [9.506, 9.929, 10.641], [2.47, 7.915, 15.949], [7.892, 8.933, 8.594], [1.036, 0.48, 12.242], [4.562, 0.267, 6.667], [6.863, 2.815, 7.732], [6.233, 7.796, 11.825], [2.448, 1.318, 14.328], [7.852, 3.63, 11.044], [6.484, 7.424, 10.245], [1.737, 2.535, 6.333], [1.404, 1.349, 7.409], [3.181, 6.99, 6.912], [0.528, 6.157, 10.248], [0.522, 5.616, 8.742], [4.098, 9.515, 7.534], [7.85, 1.347, 13.242], [3.582, 0.679, 11.857], [2.936, 9.624, 8.685], [5.341, 8.984, 8.423], [10.031, 4.957, 6.363], [9.163, 1.387, 12.269], [1.696, 6.51, 6.511], [10.265, 0.746, 11.276], [3.334, 8.491, 10.95], [1.138, 4.807, 13.904], [3.284, 7.019, 8.547], [5.412, 4.876, 8.418], [2.358, 1.359, 12.731], [0.339, 1.614, 9.986], [5.429, 6.645, 12.593], [1.871, 3.975, 7.102], [8.565, 5.207, 13.268], [6.883, 3.196, 6.138], [1.191, 4.163, 12.401], [2.986, 6.594, 16.732], [3.531, 8.483, 6.411], [1.562, 5.4, 11.325], [0.426, 2.668, 5.377], [3.94, 9.597, 12.026], [5.512, 3.273, 8.532], [0.095, 1.511, 8.365], [9.535, 5.882, 10.861], [7.656, 8.084, 12.579], [10.247, 3.659, 11.952], [2.246, 2.946, 12.272], [6.562, 4.777, 6.008], [6.596, 1.555, 12.206], [7.953, 10.37, 13.989], [8.502, 10.246, 9.374], [9.449, 0.382, 8.267], [4.343, 6.039, 6.332], [8.344, 2.953, 5.53], [6.979, 2.23, 10.785], [5.629, 2.757, 10.043], [5.529, 9.291, 11.895], [0.892, 5.282, 7.203], [4.426, 1.811, 6.29], [4.299, 2.592, 7.714], [5.72, 2.302, 5.442], [7.478, 1.765, 24.192], [0.417, 2.743, 20.464], [2.226, 0.622, 24.612], [0.643, 8.058, 20.523], [3.978, 1.772, 24.192], [1.734, 5.593, 17.169], [9.296, 10.489, 19.199], [2.223, 5.875, 24.62], [0.475, 3.025, 22.613], [9.226, 8.315, 24.561], [7.215, 9.114, 18.904], [6.44, 6.182, 17.224], [4.029, 3.091, 20.525], [5.73, 0.622, 24.615], [9.43, 6.66, 17.074], [4.045, 4.361, 18.953], [9.062, 10.065, 17.249], [7.602, 2.779, 20.5], [9.204, 9.04, 20.804], [0.473, 5.551, 22.805], [3.973, 7.025, 24.19], [2.093, 0.198, 18.964], [9.226, 9.683, 23.083], [2.104, 5.475, 19.238], [7.284, 7.97, 20.541], [5.856, 4.199, 20.953], [5.998, 5.41, 18.939], [5.512, 6.913, 20.264], [9.223, 5.873, 24.623], [0.475, 1.768, 24.193], [5.727, 9.686, 23.087], [0.614, 9.251, 18.926], [5.725, 5.878, 24.619], [2.224, 9.465, 20.947], [2.316, 0.647, 17.113], [9.288, 1.533, 20.88], [7.478, 0.3, 22.795], [5.725, 3.064, 24.567], [9.226, 3.06, 24.575], [2.225, 9.689, 23.083], [2.222, 8.316, 24.556], [0.475, 8.277, 22.603], [7.476, 7.022, 24.192], [0.475, 0.304, 22.797], [9.225, 4.432, 23.1], [7.485, 3.023, 22.614], [5.722, 8.318, 24.562], [3.969, 9.695, 18.969], [3.976, 8.277, 22.604], [2.399, 6.936, 20.667], [9.374, 5.162, 18.416], [2.474, 1.798, 20.154], [9.243, 4.085, 20.86], [5.827, 0.201, 19.061], [3.508, 6.918, 18.304], [7.48, 8.272, 22.605], [3.974, 5.55, 22.807], [5.496, 1.744, 20.308], [3.979, 0.303, 22.799], [5.726, 4.438, 23.097], [2.227, 3.063, 24.567], [5.7, 9.384, 20.982], [0.595, 3.984, 18.87], [0.219, 6.406, 19.521], [0.474, 7.024, 24.189], [2.196, 4.21, 20.965], [3.947, 8.226, 20.384], [9.224, 0.617, 24.613], [7.923, 6.426, 19.484], [7.477, 5.549, 22.806], [2.223, 4.436, 23.096], [3.977, 3.025, 22.61], [7.522, 3.954, 18.765], [6.223, 5.294, 14.643], [2.002, 3.141, 16.246], [7.849, 8.06, 16.999], [3.006, 6.736, 13.348], [7.965, 2.007, 16.659], [6.687, 8.368, 15.124], [7.653, 1.209, 19.132], [9.878, 5.688, 15.083], [7.725, 2.51, 14.303], [9.52, 4.167, 16.572], [0.65, 9.722, 15.554], [0.284, 1.315, 18.912], [3.336, 9.156, 13.434], [5.679, 0.813, 17.266], [4.279, 10.008, 15.631], [3.883, 5.695, 15.715]]}, "structure_after_r2SCAN": {"cell_angstrom": [10.5, 10.5, 30.0], "elements": "O O O O O Si Si O Si Si Si Si O O O O O O Si O O O Si O Si Si O Si Si O O O O O O Si O O O O Si O O O O Si Si Si O O O Si Si Si O O O O O O O Si O O O Si O O Si Si O O Hf Hf O Hf Hf O Hf O O O O O Hf O O O O Hf O O Hf Hf Hf Hf Hf O Hf O O Hf Hf O O O O O O O O Hf O O Hf O Hf O O O O O Hf O O Hf O O O O O Hf O O O O Hf O Hf O O O Hf O O Ba Ba Eu Ba Ba O O Eu O O Ba O O O Ba O", "tags": "11100010101011010011110001001100010111001110101101010011110111000111000021212112221112111112212111112221211122222222222121111112212221112112122211111111111111111", "positions_angstrom": [[7.559, 0.935, 9.846], [1.248, 7.669, 10.093], [9.756, 7.924, 14.473], [3.056, 2.138, 5.5], [9.836, 2.84, 7.792], [6.588, 8.017, 8.749], [8.334, 8.455, 13.851], [6.633, 6.939, 7.545], [2.708, 8.207, 9.54], [5.746, 5.693, 7.057], [9.233, 4.439, 11.753], [9.728, 3.36, 6.238], [9.553, 9.9, 10.62], [3.335, 7.586, 15.857], [7.892, 8.933, 8.594], [1.263, 0.328, 12.018], [4.562, 0.267, 6.667], [6.863, 2.815, 7.732], [6.526, 7.546, 11.834], [2.587, 1.254, 14.106], [8.073, 3.514, 11.026], [6.523, 7.38, 10.215], [1.737, 2.535, 6.333], [1.404, 1.349, 7.409], [3.181, 6.99, 6.912], [0.697, 6.122, 10.244], [0.522, 5.616, 8.742], [4.098, 9.515, 7.534], [8.017, 1.147, 13.221], [3.861, 0.436, 11.811], [2.936, 9.624, 8.685], [5.341, 8.984, 8.423], [10.031, 4.957, 6.363], [9.384, 1.308, 12.34], [1.696, 6.51, 6.511], [10.393, 0.671, 11.239], [3.594, 8.348, 10.87], [1.709, 4.547, 13.641], [3.284, 7.019, 8.547], [5.412, 4.876, 8.418], [2.584, 1.204, 12.513], [0.373, 1.594, 9.961], [5.928, 6.26, 12.55], [1.871, 3.975, 7.102], [8.958, 4.897, 13.275], [6.883, 3.196, 6.138], [1.575, 3.982, 12.12], [3.762, 6.237, 16.625], [3.531, 8.483, 6.411], [1.849, 5.29, 11.122], [0.426, 2.668, 5.377], [4.098, 9.351, 12.057], [5.512, 3.273, 8.532], [0.095, 1.511, 8.365], [9.754, 5.798, 10.937], [8.025, 7.906, 12.358], [10.579, 3.517, 11.788], [2.561, 2.728, 11.873], [6.562, 4.777, 6.008], [6.773, 1.482, 12.192], [8.117, 10.115, 13.835], [8.532, 10.214, 9.369], [9.449, 0.382, 8.267], [4.343, 6.039, 6.332], [8.344, 2.953, 5.53], [7.076, 2.198, 10.763], [5.725, 2.79, 10.062], [5.673, 8.935, 12.198], [0.892, 5.282, 7.203], [4.426, 1.811, 6.29], [4.299, 2.592, 7.714], [5.72, 2.302, 5.442], [8.553, 1.17, 23.944], [1.483, 2.196, 20.218], [3.3, 0.027, 24.364], [1.683, 7.575, 20.294], [5.053, 1.177, 23.944], [2.529, 5.248, 17.115], [10.346, 9.985, 18.98], [3.298, 5.28, 24.372], [1.55, 2.43, 22.365], [10.3, 7.72, 24.313], [8.33, 8.61, 18.753], [7.38, 5.629, 17.037], [5.068, 2.564, 20.281], [6.805, 0.026, 24.367], [10.281, 6.251, 16.894], [5.072, 3.911, 18.771], [10.04, 9.659, 17.038], [8.668, 2.244, 20.264], [10.266, 8.516, 20.598], [1.548, 4.955, 22.557], [5.048, 6.43, 23.941], [3.146, -0.312, 18.675], [10.301, 9.088, 22.835], [3.103, 4.982, 19.103], [8.325, 7.42, 20.328], [6.924, 3.64, 20.719], [7.068, 4.853, 18.767], [6.546, 6.4, 19.997], [10.298, 5.278, 24.374], [1.55, 1.173, 23.944], [6.802, 9.091, 22.839], [1.647, 8.767, 18.693], [6.8, 5.282, 24.371], [3.281, 8.929, 20.705], [3.401, 0.226, 16.863], [10.364, 0.982, 20.62], [8.553, -0.295, 22.546], [6.8, 2.468, 24.319], [10.301, 2.465, 24.327], [3.3, 9.094, 22.835], [3.297, 7.721, 24.307], [1.55, 7.681, 22.354], [8.551, 6.427, 23.944], [1.55, -0.292, 22.549], [10.3, 3.837, 22.852], [8.56, 2.428, 22.365], [6.797, 7.723, 24.313], [5.008, 9.191, 18.758], [5.051, 7.682, 22.355], [3.412, 6.404, 20.518], [10.406, 4.728, 18.221], [3.534, 1.28, 19.867], [10.301, 3.519, 20.657], [6.883, -0.376, 18.866], [4.383, 6.51, 18.17], [8.555, 7.677, 22.357], [5.049, 4.954, 22.558], [6.504, 1.233, 19.994], [5.054, -0.292, 22.551], [6.8, 3.842, 22.849], [3.302, 2.468, 24.319], [6.749, 8.828, 20.742], [1.606, 3.488, 18.681], [1.206, 5.904, 19.386], [1.549, 6.429, 23.941], [3.239, 3.648, 20.745], [4.956, 7.675, 20.126], [10.299, 0.022, 24.365], [8.938, 5.843, 19.328], [8.552, 4.954, 22.558], [3.298, 3.841, 22.848], [5.052, 2.43, 22.362], [8.602, 3.42, 18.548], [6.742, 4.72, 14.586], [2.664, 2.761, 16.171], [8.679, 7.72, 16.712], [3.568, 6.405, 13.294], [8.943, 1.524, 16.487], [7.255, 7.912, 14.951], [8.679, 0.689, 18.93], [10.488, 5.288, 14.894], [7.832, 2.199, 14.399], [10.51, 3.704, 16.392], [1.517, 9.4, 15.283], [1.338, 0.816, 18.644], [3.345, 8.928, 13.396], [6.843, -0.004, 17.002], [5.217, 9.614, 15.313], [4.528, 5.271, 15.563]]}, "run_times": ["melt and quench of 2 cells with the learned potential PET-MAD, 64 runs (161 atoms): 1,944 to 5,264 s each on 4 vCPUs (AMD EPYC, Intel Xeon).", "r²SCAN relaxation in VASP, 128 runs (161 atoms): 1,142 to 6,429 s each on 16 vCPUs (AMD EPYC, Intel Xeon).", "HSE06 single point in VASP, 4 runs (161 atoms): 1,401 to 2,580 s each on 16 vCPUs (AMD EPYC)."]}